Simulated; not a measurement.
{"formula": "Pt6Sn2B", "space_group": "C2/m", "property": "relaxed structure and formation energy", "method": {"name": "r²SCAN", "program": "our DFT code", "known_error": "On alloys and other crystals with few anions or none in our tests, it missed measured formation enthalpies by 0.05 eV per atom and volumes by 1.5% on average. Its competing phases and elements may have used any of our builds. Put on one zero, their energies agreed within 0.13 meV per atom in nine of ten, but about one magnetic run in fifty ended in another state."}, "notes": ["A learned potential took the relaxation's first steps, and DFT finished it. No distortion of lower symmetry was looked for, except any that an order of spins or orbitals brings, so the crystal may be unstable against one.", "The values with spin–orbit coupling rest on a further run, with no atom moved. All the others leave it out. In our tests on six compounds, our DFT code and VASP differed by 0.01 eV per atom on average in the coupling's effect on the formation energy.", "The hull is built from a list of measured and predicted phases of these elements, in the same method. Most of those were relaxed by a learned potential and then loosely by DFT, which in a few left the potential's cell as it was.", "In our tests the cohesive energies of 22 transition metals missed by 0.4 eV per atom on average, and a compound carries its elements' errors in proportion.", "The states at the Fermi level are averaged over about 0.1 eV.", "A label such as Pt1 counts that element's sites, in the structure's order.", "Our list of phases has no other structure of this formula, so none was compared.", "r²SCAN puts grey tin, the reference for Sn, about 0.1 eV per atom too far below white tin, the metal (against the real difference in Mehl et al., arXiv:2010.07168). So a metal's formation energy can be about 0.1 eV too high for each Sn atom, as our fit to measured intermetallics also finds, with a wide scatter. That changes its energy above the hull only where elemental Sn is a competing phase."], "values": {"formation_energy_eV_per_atom": -0.326, "energy_above_hull_meV_per_atom": 79, "cohesive_energy_eV_per_atom": 5.53, "band_gap_eV": 0.0, "states_at_fermi_level_per_eV_per_atom": 0.28, "unenhanced_sommerfeld_coefficient_mJ_per_K2_per_mol_of_atoms": 0.65, "density_g_per_cm3": 16.26, "volume_Å3_per_atom": 16.1, "magnetic_order": "none", "formation_energy_with_spin_orbit_eV_per_atom": -0.281, "band_gap_with_spin_orbit_eV": 0.0, "states_at_fermi_level_with_spin_orbit_per_eV_per_atom": 0.28, "dimensions_of_bonding": 3, "is_polar": false, "nearest_neighbours_Å": {"Pt–B": 2.08, "Pt–Sn": 2.75}, "neighbours": {"Pt1": "1 B at 2.50 Å, 4 Sn (1 at 2.77, 2 at 2.80 and 1 at 3.15 Å) and 6 Pt (2 at 2.79, 2 at 2.81 and 2 at 2.99 Å)", "Pt2": "1 B at 2.08 Å, 3 Sn (1 at 2.75, 1 at 2.84 and 1 at 2.92 Å) and 7 Pt at 2.76 to 3.04 Å", "Sn": "10 Pt at 2.75 to 3.15 Å and 1 B at 3.08 Å", "B": "6 Pt (4 at 2.08 and 2 at 2.50 Å)"}, "lowest_mixture_of_other_formulas": [{"formula": "Pt3Sn", "space_group": "Pm-3m", "share_of_atoms": 0.444, "formation_energy_eV_per_atom": -0.393, "structure_is_from": "the Materials Project"}, {"formula": "Pt2B", "space_group": "Pnnm", "share_of_atoms": 0.333, "formation_energy_eV_per_atom": -0.285, "structure_is_by_analogy": true}, {"formula": "PtSn", "space_group": "P6_3/mmc", "share_of_atoms": 0.222, "formation_energy_eV_per_atom": -0.607, "structure_is_from": "the Materials Project"}], "energy_above_that_mixture_meV_per_atom": 79}, "structure": {"cell": {"a": 9.681, "b": 5.592, "c": 5.825, "beta": 113.22}, "sites": [["Pt", "4i", 0.2786, 0, 0.2415], ["Pt", "8j", 0.0371, 0.2533, 0.2788], ["Sn", "4i", 0.2207, 0, 0.7362], ["B", "2a", 0, 0, 0]], "relaxed_in": "r²SCAN", "before_relaxation": {"source": "a calculated one from the Alexandria database", "space_group": "C2/m", "cell": {"a": 9.749, "b": 5.659, "c": 6.078, "beta": 118.11}, "sites": [["Pt", "4i", 0.2691, 0, 0.2284], ["Pt", "8j", 0.0337, 0.2515, 0.2813], ["Sn", "4i", 0.2288, 0, 0.7417], ["B", "2a", 0, 0, 0]]}}, "notes_on_the_results": {"notes": ["The formation energy is relative to fcc Pt, grey Sn and α-rhombohedral B.", "No lower state came from starting with parallel spins."]}, "run_times": {"relaxation_and_ground_state": ["The learned potential PET-MAD, first guess at the structure, which DFT may not use (9 atoms): 11 s on 4 vCPUs (AMD EPYC).", "Our DFT code, r²SCAN single point, 2 runs (9 atoms): 10 s (231 k-points, light settings) and 12 s (4×4×4 k-mesh, spin-polarised) on 4 vCPUs (AMD EPYC).", "Our DFT code, r²SCAN single point, 3 runs (9 atoms): from 7 s (231 k-points, spin-polarised, light settings) to 29 s (675 k-points) on 16 vCPUs (AMD EPYC), summing to 44 s.", "Our DFT code, r²SCAN relaxation, 3 runs (9 atoms): from 10 s (294 k-points, 2 steps) to 21 s (675 k-points, 6 steps) on 16 vCPUs (AMD EPYC), summing to 48 s.", "Our DFT code, r²SCAN single point with band energies (9 atoms, 294 k-points, bands at 399 k-points): 12 s on 16 vCPUs (AMD EPYC).", "Our DFT code, r²SCAN single point with density of states (9 atoms, 135 k-points, 1,080-point k-mesh for the density of states): 13 s on 16 vCPUs (AMD EPYC).", "Our DFT code, r²SCAN+SOC single point with density of states (9 atoms, 135 k-points, 1,080-point k-mesh for the density of states): 40 s on 16 vCPUs (Intel Xeon).", "Together these used 44 vCPU-minutes."]}}